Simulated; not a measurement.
{"series": "A monolayer of GeS", "what_changes": "the strain along x (with y held)", "about": "These values are gathered from the members' own records, and the series may have further members that aren't given here. A pair of members is compared in the methods that have both. The methods disagree on it if two put it in opposite orders, each by more than any stated margin, and it's otherwise too close to tell if one is within that margin. Signs are counted likewise. A percentage is null where the mean size is within the margin. Agreement between methods doesn't show that they're right.", "quantities": [{"quantity": "the size of the polarisation along x, in pC/m", "methods_and_checks": ["Plane-wave PAW DFT in VASP, for free-standing layers with static nuclei, each in its method's own structure. Any values in HSE06 or the RPA are instead single points on the r²SCAN+rVV10 structures. Each layer's type of structure is assumed, and it may never have been made in that form. The layer has two puckered planes, in a rectangular cell of 4 atoms. Its polar shift is the metals' along x (armchair), against the chalcogens that they face across the layer. The barrier is the top of the path over the polar form, with that form's lattice held. A free lattice could instead turn its polar axis by way of the form with the shift along the diagonal, which lies far lower. Polarisations, energies and gaps weren't checked against measurements. r²SCAN+rVV10's polar displacements are 21% off those measured in bulk crystals."], "members": [{"member": "−2% strain", "note": "Its own record lists a doubt.", "r²SCAN+rVV10": 540.0, "r²SCAN": 550.0, "PBEsol": 333.0, "LDA": 323.0, "HSE06": 537.0}, {"member": "0% strain", "r²SCAN+rVV10": 548.0, "r²SCAN": 557.0, "PBEsol": 366.0, "LDA": 357.0, "HSE06": 545.0}, {"member": "+2% strain", "r²SCAN+rVV10": 555.0, "r²SCAN": 563.0, "PBEsol": 391.0, "LDA": 385.0, "HSE06": 552.0}, {"member": "+4% strain", "note": "In PBEsol its energies are single points with 20×20 k-points, which is finer than in most cases.", "r²SCAN+rVV10": 562.0, "r²SCAN": 569.0, "PBEsol": 413.0, "LDA": 408.0, "HSE06": 559.0}], "agreement": {"margin": 2.0, "all methods": {"on_each_member's_sign": {"agree": 4, "disagree": 0}, "on_each_pair's_order": {"agree": 6, "disagree": 0}}, "r²SCAN against r²SCAN+rVV10": {"on_each_member's_sign": {"agree": 4, "disagree": 0}, "on_each_pair's_order": {"agree": 6, "disagree": 0}, "mean_difference": 8.5, "mean_absolute_difference_as_percent_of_the_mean_size": 1.5, "mean_absolute_difference_in_changes_between_members_as_percent_of_their_mean_size": 13.7}, "PBEsol against r²SCAN+rVV10": {"on_each_member's_sign": {"agree": 4, "disagree": 0}, "on_each_pair's_order": {"agree": 6, "disagree": 0}, "mean_difference": -176.0, "mean_absolute_difference_as_percent_of_the_mean_size": 31.8, "mean_absolute_difference_in_changes_between_members_as_percent_of_their_mean_size": 263.0}, "LDA against r²SCAN+rVV10": {"on_each_member's_sign": {"agree": 4, "disagree": 0}, "on_each_pair's_order": {"agree": 6, "disagree": 0}, "mean_difference": -183.0, "mean_absolute_difference_as_percent_of_the_mean_size": 33.2, "mean_absolute_difference_in_changes_between_members_as_percent_of_their_mean_size": 287.7}, "HSE06 against r²SCAN+rVV10": {"on_each_member's_sign": {"agree": 4, "disagree": 0}, "on_each_pair's_order": {"agree": 6, "disagree": 0}, "mean_difference": -3.0, "mean_absolute_difference_as_percent_of_the_mean_size": 0.5, "mean_absolute_difference_in_changes_between_members_as_percent_of_their_mean_size": 0.0}}}, {"quantity": "the barrier to uniform reversal with the lattice held, in meV per cell", "methods_and_checks": ["Plane-wave PAW DFT in VASP, for free-standing layers with static nuclei, each in its method's own structure. Any values in HSE06 or the RPA are instead single points on the r²SCAN+rVV10 structures. Each layer's type of structure is assumed, and it may never have been made in that form. The layer has two puckered planes, in a rectangular cell of 4 atoms. Its polar shift is the metals' along x (armchair), against the chalcogens that they face across the layer. The barrier is the top of the path over the polar form, with that form's lattice held. A free lattice could instead turn its polar axis by way of the form with the shift along the diagonal, which lies far lower. Polarisations, energies and gaps weren't checked against measurements. r²SCAN+rVV10's polar displacements are 21% off those measured in bulk crystals."], "members": [{"member": "−2% strain", "note": "Its own record lists a doubt.", "r²SCAN+rVV10": 525.13, "r²SCAN": 603.77, "PBEsol": 54.09, "LDA": 39.83, "HSE06": 496.68}, {"member": "0% strain", "r²SCAN+rVV10": 597.3, "r²SCAN": 678.17, "PBEsol": 92.61, "LDA": 73.29, "HSE06": 570.26}, {"member": "+2% strain", "r²SCAN+rVV10": 669.78, "r²SCAN": 751.26, "PBEsol": 127.15, "LDA": 114.26, "HSE06": 645.03}, {"member": "+4% strain", "note": "In PBEsol its energies are single points with 20×20 k-points, which is finer than in most cases.", "r²SCAN+rVV10": 740.91, "r²SCAN": 822.76, "PBEsol": 166.29, "LDA": 151.71, "HSE06": 719.04}], "agreement": {"margin": 0.5, "all methods": {"on_each_member's_sign": {"agree": 4, "disagree": 0}, "on_each_pair's_order": {"agree": 6, "disagree": 0}}, "r²SCAN against r²SCAN+rVV10": {"on_each_member's_sign": {"agree": 4, "disagree": 0}, "on_each_pair's_order": {"agree": 6, "disagree": 0}, "mean_difference": 80.7, "mean_absolute_difference_as_percent_of_the_mean_size": 12.7, "mean_absolute_difference_in_changes_between_members_as_percent_of_their_mean_size": 1.4}, "PBEsol against r²SCAN+rVV10": {"on_each_member's_sign": {"agree": 4, "disagree": 0}, "on_each_pair's_order": {"agree": 6, "disagree": 0}, "mean_difference": -523.0, "mean_absolute_difference_as_percent_of_the_mean_size": 82.6, "mean_absolute_difference_in_changes_between_members_as_percent_of_their_mean_size": 48.4}, "LDA against r²SCAN+rVV10": {"on_each_member's_sign": {"agree": 4, "disagree": 0}, "on_each_pair's_order": {"agree": 6, "disagree": 0}, "mean_difference": -539.0, "mean_absolute_difference_as_percent_of_the_mean_size": 85.0, "mean_absolute_difference_in_changes_between_members_as_percent_of_their_mean_size": 47.7}, "HSE06 against r²SCAN+rVV10": {"on_each_member's_sign": {"agree": 4, "disagree": 0}, "on_each_pair's_order": {"agree": 6, "disagree": 0}, "mean_difference": -25.5, "mean_absolute_difference_as_percent_of_the_mean_size": 4.0, "mean_absolute_difference_in_changes_between_members_as_percent_of_their_mean_size": 3.1}}}, {"quantity": "the energy with no polar shift over the polar form's, on that form's lattice, in meV per cell", "methods_and_checks": ["Plane-wave PAW DFT in VASP, for free-standing layers with static nuclei, each in its method's own structure. Any values in HSE06 or the RPA are instead single points on the r²SCAN+rVV10 structures. Each layer's type of structure is assumed, and it may never have been made in that form. The layer has two puckered planes, in a rectangular cell of 4 atoms. Its polar shift is the metals' along x (armchair), against the chalcogens that they face across the layer. The barrier is the top of the path over the polar form, with that form's lattice held. A free lattice could instead turn its polar axis by way of the form with the shift along the diagonal, which lies far lower. Polarisations, energies and gaps weren't checked against measurements. r²SCAN+rVV10's polar displacements are 21% off those measured in bulk crystals."], "members": [{"member": "−2% strain", "note": "Its own record lists a doubt.", "r²SCAN+rVV10": 754.32, "r²SCAN": 885.46, "PBEsol": 59.9, "LDA": 46.35, "HSE06": 708.9}, {"member": "0% strain", "r²SCAN+rVV10": 871.5, "r²SCAN": 1006.83, "PBEsol": 99.54, "LDA": 80.82, "HSE06": 824.44}, {"member": "+2% strain", "r²SCAN+rVV10": 989.48, "r²SCAN": 1126.99, "PBEsol": 149.5, "LDA": 125.58, "HSE06": 942.16}, {"member": "+4% strain", "note": "In PBEsol its energies are single points with 20×20 k-points, which is finer than in most cases.", "r²SCAN+rVV10": 1106.43, "r²SCAN": 1244.11, "PBEsol": 209.14, "LDA": 180.32, "HSE06": 1060.03}], "agreement": {"margin": 0.5, "all methods": {"on_each_member's_sign": {"agree": 4, "disagree": 0}, "on_each_pair's_order": {"agree": 6, "disagree": 0}}, "r²SCAN against r²SCAN+rVV10": {"on_each_member's_sign": {"agree": 4, "disagree": 0}, "on_each_pair's_order": {"agree": 6, "disagree": 0}, "mean_difference": 135.0, "mean_absolute_difference_as_percent_of_the_mean_size": 14.6, "mean_absolute_difference_in_changes_between_members_as_percent_of_their_mean_size": 1.9}, "PBEsol against r²SCAN+rVV10": {"on_each_member's_sign": {"agree": 4, "disagree": 0}, "on_each_pair's_order": {"agree": 6, "disagree": 0}, "mean_difference": -801.0, "mean_absolute_difference_as_percent_of_the_mean_size": 86.1, "mean_absolute_difference_in_changes_between_members_as_percent_of_their_mean_size": 57.6}, "LDA against r²SCAN+rVV10": {"on_each_member's_sign": {"agree": 4, "disagree": 0}, "on_each_pair's_order": {"agree": 6, "disagree": 0}, "mean_difference": -822.0, "mean_absolute_difference_as_percent_of_the_mean_size": 88.4, "mean_absolute_difference_in_changes_between_members_as_percent_of_their_mean_size": 62.0}, "HSE06 against r²SCAN+rVV10": {"on_each_member's_sign": {"agree": 4, "disagree": 0}, "on_each_pair's_order": {"agree": 6, "disagree": 0}, "mean_difference": -46.6, "mean_absolute_difference_as_percent_of_the_mean_size": 5.0, "mean_absolute_difference_in_changes_between_members_as_percent_of_their_mean_size": 0.5}}}, {"quantity": "the polar shift along x, in Å", "methods_and_checks": ["Plane-wave PAW DFT in VASP, for free-standing layers with static nuclei, each in its method's own structure. Any values in HSE06 or the RPA are instead single points on the r²SCAN+rVV10 structures. Each layer's type of structure is assumed, and it may never have been made in that form. The layer has two puckered planes, in a rectangular cell of 4 atoms. Its polar shift is the metals' along x (armchair), against the chalcogens that they face across the layer. The barrier is the top of the path over the polar form, with that form's lattice held. A free lattice could instead turn its polar axis by way of the form with the shift along the diagonal, which lies far lower. Polarisations, energies and gaps weren't checked against measurements. r²SCAN+rVV10's polar displacements are 21% off those measured in bulk crystals."], "members": [{"member": "−2% strain", "note": "Its own record lists a doubt.", "r²SCAN+rVV10": 0.643, "r²SCAN": 0.691, "PBEsol": 0.296, "LDA": 0.269}, {"member": "0% strain", "r²SCAN+rVV10": 0.688, "r²SCAN": 0.739, "PBEsol": 0.348, "LDA": 0.32}, {"member": "+2% strain", "r²SCAN+rVV10": 0.734, "r²SCAN": 0.787, "PBEsol": 0.397, "LDA": 0.369}, {"member": "+4% strain", "note": "In PBEsol its energies are single points with 20×20 k-points, which is finer than in most cases.", "r²SCAN+rVV10": 0.782, "r²SCAN": 0.836, "PBEsol": 0.446, "LDA": 0.417}], "agreement": {"margin": 0.01, "all methods": {"on_each_member's_sign": {"agree": 4, "disagree": 0}, "on_each_pair's_order": {"agree": 6, "disagree": 0}}, "r²SCAN against r²SCAN+rVV10": {"on_each_member's_sign": {"agree": 4, "disagree": 0}, "on_each_pair's_order": {"agree": 6, "disagree": 0}, "mean_difference": 0.0515, "mean_absolute_difference_as_percent_of_the_mean_size": 7.2, "mean_absolute_difference_in_changes_between_members_as_percent_of_their_mean_size": 4.3}, "PBEsol against r²SCAN+rVV10": {"on_each_member's_sign": {"agree": 4, "disagree": 0}, "on_each_pair's_order": {"agree": 6, "disagree": 0}, "mean_difference": -0.34, "mean_absolute_difference_as_percent_of_the_mean_size": 47.8, "mean_absolute_difference_in_changes_between_members_as_percent_of_their_mean_size": 7.8}, "LDA against r²SCAN+rVV10": {"on_each_member's_sign": {"agree": 4, "disagree": 0}, "on_each_pair's_order": {"agree": 6, "disagree": 0}, "mean_difference": -0.368, "mean_absolute_difference_as_percent_of_the_mean_size": 51.7, "mean_absolute_difference_in_changes_between_members_as_percent_of_their_mean_size": 6.5}}}, {"quantity": "the gap, in eV", "methods_and_checks": ["Plane-wave PAW DFT in VASP, for free-standing layers with static nuclei, each in its method's own structure. Any values in HSE06 or the RPA are instead single points on the r²SCAN+rVV10 structures. Each layer's type of structure is assumed, and it may never have been made in that form. The layer has two puckered planes, in a rectangular cell of 4 atoms. Its polar shift is the metals' along x (armchair), against the chalcogens that they face across the layer. The barrier is the top of the path over the polar form, with that form's lattice held. A free lattice could instead turn its polar axis by way of the form with the shift along the diagonal, which lies far lower. Polarisations, energies and gaps weren't checked against measurements. r²SCAN+rVV10's polar displacements are 21% off those measured in bulk crystals."], "members": [{"member": "−2% strain", "note": "Its own record lists a doubt.", "r²SCAN+rVV10": 1.878, "r²SCAN": 1.978, "PBEsol": 1.165, "PBEsol with spin–orbit coupling": 1.131, "LDA": 1.095, "HSE06": 2.345}, {"member": "0% strain", "r²SCAN+rVV10": 1.971, "r²SCAN": 2.055, "PBEsol": 1.246, "PBEsol with spin–orbit coupling": 1.213, "LDA": 1.165, "HSE06": 2.403}, {"member": "+2% strain", "r²SCAN+rVV10": 2.024, "r²SCAN": 2.096, "PBEsol": 1.343, "PBEsol with spin–orbit coupling": 1.311, "LDA": 1.249, "HSE06": 2.456}, {"member": "+4% strain", "note": "In PBEsol its energies are single points with 20×20 k-points, which is finer than in most cases.", "r²SCAN+rVV10": 2.066, "r²SCAN": 2.132, "PBEsol": 1.457, "PBEsol with spin–orbit coupling": 1.425, "LDA": 1.349, "HSE06": 2.503}], "agreement": {"margin": 0.02, "all methods": {"on_each_member's_sign": {"agree": 4, "disagree": 0}, "on_each_pair's_order": {"agree": 6, "disagree": 0}}, "r²SCAN against r²SCAN+rVV10": {"on_each_member's_sign": {"agree": 4, "disagree": 0}, "on_each_pair's_order": {"agree": 6, "disagree": 0}, "mean_difference": 0.0805, "mean_absolute_difference_as_percent_of_the_mean_size": 4.1, "mean_absolute_difference_in_changes_between_members_as_percent_of_their_mean_size": 18.5}, "PBEsol against r²SCAN+rVV10": {"on_each_member's_sign": {"agree": 4, "disagree": 0}, "on_each_pair's_order": {"agree": 6, "disagree": 0}, "mean_difference": -0.682, "mean_absolute_difference_as_percent_of_the_mean_size": 34.4, "mean_absolute_difference_in_changes_between_members_as_percent_of_their_mean_size": 61.6}, "PBEsol with spin–orbit coupling against r²SCAN+rVV10": {"on_each_member's_sign": {"agree": 4, "disagree": 0}, "on_each_pair's_order": {"agree": 6, "disagree": 0}, "mean_difference": -0.715, "mean_absolute_difference_as_percent_of_the_mean_size": 36.0, "mean_absolute_difference_in_changes_between_members_as_percent_of_their_mean_size": 62.4}, "LDA against r²SCAN+rVV10": {"on_each_member's_sign": {"agree": 4, "disagree": 0}, "on_each_pair's_order": {"agree": 6, "disagree": 0}, "mean_difference": -0.77, "mean_absolute_difference_as_percent_of_the_mean_size": 38.8, "mean_absolute_difference_in_changes_between_members_as_percent_of_their_mean_size": 44.6}, "HSE06 against r²SCAN+rVV10": {"on_each_member's_sign": {"agree": 4, "disagree": 0}, "on_each_pair's_order": {"agree": 6, "disagree": 0}, "mean_difference": 0.442, "mean_absolute_difference_as_percent_of_the_mean_size": 22.3, "mean_absolute_difference_in_changes_between_members_as_percent_of_their_mean_size": 17.8}}}]}